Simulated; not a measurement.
{"material": "HfO2 with Y on 12.5% of the cation sites and compensating vacancies on 3.12% of the O sites, with the dopants in quasi-random arrangement 2, stress-free", "series": ["HfO2 with 4 Y on cation sites and 2 anion vacancies, in a cell of 32 formula units, stress-free: the dopants' arrangement changes", "HfO2 with 4 X on cation sites and 2 anion vacancies, in a cell of 32 formula units, with the dopants in quasi-random arrangement 2, stress-free: the element X changes", "HfO2 with 2n Y on cation sites and n anion vacancies, in a cell of 32 formula units, with the dopants in quasi-random arrangement 2, stress-free: the number n changes"], "method": "Plane-wave PAW DFT in our DFT code, with static nuclei, in a neutral periodic cell of 32 formula units, Hf28Y4O62. Structures were searched with the learned potential PET-MAD, which also proposed the steps, and relaxed on r²SCAN+rVV10's forces at the k-point (¼, ¼, ¼). Values in r²SCAN, PBEsol and LDA are each relaxed again in that functional, on its own lattice, and HSE06's are single points on the r²SCAN+rVV10 structures. Energies, gaps and charges are taken on four k-points that include Γ, after a search for lower electronic states, which also tries spin in the main method, and in the others if the gap is narrow. A gap is between the last filled and the first empty level there, a defect's included. The smooth cutoff is centred at 570 eV, or 510 eV in HSE06. The cell's edges are free and its angles held, but for the monoclinic phase's own. The polar phase's long axis is a, its polar and spacer layers alternate along b, and its polar axis is c. Space groups are those of the pure oxides. Each phase was tested for a plateau by relaxing its atoms further, towards 0.001 eV/Å, and then its cell if they moved, and any fall of over 0.5 meV per formula unit was kept. The cations are in one fixed quasi-random arrangement. Coordinations are Hoppe's effective ones, with their weighted bond lengths. PET-MAD tried each compensating vacancy or guest anion on each site in turn, separately in each stress-free phase. With several such vacancies that reaches only a few of their arrangements, so a phase's lowest one may lie several to tens of meV per formula unit under the one that is given. The search for the tetragonal phase leans against forms in which Hf and Zr lose their eighth bond, and of two searches for a sevenfold phase, one that keeps it whole is preferred to one that half collapses. Two cells' levels are lined up by the mean electrostatic potential at their O atoms. There is no vibrational, surface or interface energy.", "known_errors": ["The checks against measurements give mean differences, for r²SCAN+rVV10 unless another method is named. Our marks were set beforehand. A value's is in brackets, and changes between compositions or stresses have to be within 50% of their size, with 80% going the right way.", "The polar phase's lattice constants, against measured ones of HfO2 with Ce, Y or Zr and of ZrO2: 0.6% off on 16 values (mark 1%). This met our marks.", "The HSE06 gap, against a film of Hf0.5Zr0.5O2: 6% too high on 1 value (mark 10%). This met our marks.", "The tetragonal phase's energy over the monoclinic's at 0 K, against the heats of that change in hot HfO2 and ZrO2: 28% too high on 2 values (mark 30%); the change is 98% off. This missed our marks.", "Whether the dopants with which one lab found a high remanent polarisation (Y, La, Sr, Ba, Nd, Sm and Er) favour polar over monoclinic HfO2, at 6.25%, more than those with a low one (Al, Ga, In, Mg, Co and Ni): 42 of 42 pairs go the right way. This met our marks. The order within either group wasn't tested.", "Which way HfO2's phases move with more Y, Sr, Ba, Mg or Ce, against experiment: 5 of 6 go the right way. This met our marks. The wrong one is Mg's.", "Other dopants weren't checked, nor the effects of vacancies or strain.", "VASP's r²SCAN+rVV10 differs by 6% on 23 energies (of 36 meV per formula unit on average).", "In undoped crystals, on 33 energies (of 47 meV per formula unit on average), the differences from the RPA are 6% for r²SCAN+rVV10, 33% for r²SCAN, 13% for PBEsol, 35% for LDA and 50% for HSE06.", "A doped cell's stress-free phases are searched twice, the second time harder. So a lower form may remain.", "Another quasi-random arrangement of the dopants changed 84 energies between phases by 24% on average, and 28 meV per formula unit at most."], "doubts": ["Some of these results are doubtful; see the notes after them."], "energy_over_the_polar_phase_meV_per_formula_unit": {"monoclinic (P2₁/c)": {"r²SCAN+rVV10": -26.3, "r²SCAN": -44.1, "PBEsol": -43.8, "LDA": -27.7, "HSE06": -55.5, "methods_agree_on_the_sign": "yes"}, "antipolar orthorhombic (Pbca)": {"r²SCAN+rVV10": -27.8, "r²SCAN": -25.1, "PBEsol": -23.0, "LDA": -19.2, "HSE06": -21.5, "methods_agree_on_the_sign": "yes"}, "tetragonal (P4₂/nmc)": {"r²SCAN+rVV10": -23.9, "r²SCAN": -19.7, "PBEsol": -22.4, "LDA": -33.7, "HSE06": -21.1, "methods_agree_on_the_sign": "yes"}}, "lowest_of_these": {"r²SCAN+rVV10": "antipolar or monoclinic (within 2 meV)", "r²SCAN": "monoclinic", "PBEsol": "monoclinic", "LDA": "tetragonal", "HSE06": "monoclinic"}, "changes": {"from": "HfO2 with Y on 12.5% of the cation sites and compensating vacancies on 3.12% of the O sites, stress-free", "the polar phase's own energy, in meV per formula unit": {"r²SCAN+rVV10": 9.2, "r²SCAN": 9.0, "PBEsol": 9.6, "LDA": 7.6, "HSE06": 9.0, "methods_agree_on_the_sign": "yes"}, "the monoclinic (P2₁/c) phase's energy over the polar phase's, in meV per formula unit": {"r²SCAN+rVV10": -6.6, "r²SCAN": -8.9, "PBEsol": -10.1, "LDA": -6.5, "HSE06": -11.9, "methods_agree_on_the_sign": "yes"}, "the antipolar orthorhombic (Pbca) phase's energy over the polar phase's, in meV per formula unit": {"r²SCAN+rVV10": -22.8, "r²SCAN": -22.0, "PBEsol": -20.0, "LDA": -16.2, "HSE06": -20.0, "methods_agree_on_the_sign": "yes"}, "the tetragonal (P4₂/nmc) phase's energy over the polar phase's, in meV per formula unit": {"r²SCAN+rVV10": -14.0, "r²SCAN": -16.0, "PBEsol": -13.1, "LDA": -12.0, "HSE06": -13.6, "methods_agree_on_the_sign": "yes", "note": "In the other case the tetragonal cell has lost many of its eighth bonds."}, "the polar phase's gap, in eV": {"r²SCAN+rVV10": 0.09, "r²SCAN": 0.09, "PBEsol": 0.03, "LDA": 0.08, "HSE06": 0.05, "methods_agree_on_the_sign": "too close to tell"}, "the polar phase's last filled and first empty levels, in eV": {"HSE06": [0.06, 0.1]}}, "phases": {"polar orthorhombic (Pca2₁)": {"search": "PET-MAD relaxed 203 starts, of which 180 kept this phase, and r²SCAN+rVV10 refined 18.", "r²SCAN+rVV10": {"a_b_c_A": [5.231, 5.079, 5.099], "volume_per_cation_site_A3": 33.87, "by_element": {"Y": {"coordination": 6.8, "bond_A": 2.288, "bader_charge_e": 2.25}, "Hf": {"coordination": 6.5, "bond_A": 2.123, "bader_charge_e": 2.72}, "O": {"coordination": 3.3, "bond_A": 2.136, "bader_charge_e": -1.38}}, "mean_anion_shifts_from_fluorite_A": {"tetragonal_along_a": 0.283, "polar_along_c": 0.21, "antipolar_along_c": 0.206}, "rms_shift_from_the_pure_phase_A": 0.25}, "r²SCAN": {"a_b_c_A": [5.248, 5.09, 5.113]}, "PBEsol": {"a_b_c_A": [5.227, 5.076, 5.096]}, "LDA": {"a_b_c_A": [5.15, 5.049, 5.048]}, "gap_eV": {"r²SCAN+rVV10": 4.36, "r²SCAN": 4.42, "PBEsol": 3.86, "LDA": 3.9, "HSE06": 5.46}, "lowest_sites_found": [{"what": "anion vacancy", "bonded_sites": ["Hf", "Hf", "Hf"], "nearest_dopant_A": 3.4, "nearest_vacancy_A": 3.0}, {"what": "anion vacancy", "bonded_sites": ["Hf", "Hf", "Hf"], "nearest_dopant_A": 3.6, "nearest_vacancy_A": 3.0}]}, "monoclinic (P2₁/c)": {"search": "PET-MAD relaxed 171 starts, of which 171 kept this phase, and r²SCAN+rVV10 refined 17.", "r²SCAN+rVV10": {"a_b_c_A": [5.335, 5.163, 5.174], "angles_deg": [90.0, 90.0, 99.2], "volume_per_cation_site_A3": 35.17, "by_element": {"Y": {"coordination": 6.4, "bond_A": 2.255, "bader_charge_e": 2.23}, "Hf": {"coordination": 6.5, "bond_A": 2.12, "bader_charge_e": 2.71}, "O": {"coordination": 3.4, "bond_A": 2.132, "bader_charge_e": -1.37}}}, "r²SCAN": {"a_b_c_A": [5.353, 5.179, 5.182], "angles_deg": [90.0, 90.0, 99.3]}, "PBEsol": {"a_b_c_A": [5.33, 5.162, 5.175], "angles_deg": [90.0, 90.0, 99.5]}, "LDA": {"a_b_c_A": [5.279, 5.117, 5.137], "angles_deg": [90.0, 90.0, 99.5]}, "gap_eV": {"r²SCAN+rVV10": 4.19, "r²SCAN": 4.26, "PBEsol": 3.78, "LDA": 3.7, "HSE06": 5.35}, "last_filled_and_first_empty_levels'_shifts_from_the_polar_phase_eV": {"HSE06": [-0.06, -0.17]}, "lowest_sites_found": [{"what": "anion vacancy", "bonded_sites": ["Hf", "Hf", "Hf"], "nearest_dopant_A": 3.6, "nearest_vacancy_A": 5.6}, {"what": "anion vacancy", "bonded_sites": ["Hf", "Hf", "Y"], "nearest_dopant_A": 2.0, "nearest_vacancy_A": 5.6}]}, "antipolar orthorhombic (Pbca)": {"search": "PET-MAD relaxed 179 starts, of which 178 kept this phase, and r²SCAN+rVV10 refined 15.", "r²SCAN+rVV10": {"a_b_c_A": [5.247, 5.034, 5.105], "volume_per_cation_site_A3": 33.71, "by_element": {"Y": {"coordination": 6.4, "bond_A": 2.268, "bader_charge_e": 2.25}, "Hf": {"coordination": 6.6, "bond_A": 2.124, "bader_charge_e": 2.72}, "O": {"coordination": 3.4, "bond_A": 2.134, "bader_charge_e": -1.37}}}, "r²SCAN": {"a_b_c_A": [5.259, 5.05, 5.12]}, "PBEsol": {"a_b_c_A": [5.243, 5.033, 5.103]}, "LDA": {"a_b_c_A": [5.197, 4.991, 5.059]}, "gap_eV": {"r²SCAN+rVV10": 4.71, "r²SCAN": 4.75, "PBEsol": 4.16, "LDA": 4.14, "HSE06": 5.83}, "last_filled_and_first_empty_levels'_shifts_from_the_polar_phase_eV": {"HSE06": [-0.17, 0.2]}, "lowest_sites_found": [{"what": "anion vacancy", "bonded_sites": ["Hf", "Y", "Y"], "nearest_dopant_A": 2.0, "nearest_vacancy_A": 2.9}, {"what": "anion vacancy", "bonded_sites": ["Hf", "Hf", "Hf", "Hf"], "nearest_dopant_A": 4.1, "nearest_vacancy_A": 2.9}]}, "tetragonal (P4₂/nmc)": {"search": "PET-MAD relaxed 187 starts, of which 185 kept this phase, and r²SCAN+rVV10 refined 18.", "r²SCAN+rVV10": {"a_b_c_A": [5.124, 5.102, 5.102], "volume_per_cation_site_A3": 33.34, "by_element": {"Y": {"coordination": 7.7, "bond_A": 2.336, "bader_charge_e": 2.26}, "Hf": {"coordination": 6.7, "bond_A": 2.137, "bader_charge_e": 2.73}, "O": {"coordination": 3.5, "bond_A": 2.155, "bader_charge_e": -1.38}}, "rms_shift_from_the_pure_phase_A": 0.26, "share_of_Hf_and_Zr_with_eight_bonds_of_those_that_vacancies_allow": 0.62}, "r²SCAN": {"a_b_c_A": [5.15, 5.118, 5.118]}, "PBEsol": {"a_b_c_A": [5.118, 5.098, 5.097]}, "LDA": {"a_b_c_A": [5.068, 5.052, 5.052]}, "gap_eV": {"r²SCAN+rVV10": 4.78, "r²SCAN": 4.8, "PBEsol": 4.23, "LDA": 4.23, "HSE06": 5.97}, "last_filled_and_first_empty_levels'_shifts_from_the_polar_phase_eV": {"HSE06": [-0.02, 0.48]}, "lowest_sites_found": [{"what": "anion vacancy", "bonded_sites": ["Hf", "Hf", "Hf", "Hf"], "nearest_dopant_A": 4.2, "nearest_vacancy_A": 6.5}, {"what": "anion vacancy", "bonded_sites": ["Hf", "Hf", "Hf", "Hf"], "nearest_dopant_A": 4.3, "nearest_vacancy_A": 6.5}]}, "non-polar orthorhombic (Pbcn)": {"search": "PET-MAD relaxed 347 starts, of which 164 kept this phase, and r²SCAN+rVV10 refined 18.", "not_found": "In r²SCAN+rVV10 it relaxed to a structure nearer to the tetragonal phase. It ended 0.20 Å rms from the pure tetragonal phase, with 0 atoms over 0.7 Å from its sites, and 11% of the way to the polar phase. That end lies at -7.3 meV per formula unit from the polar phase."}}, "r²SCAN+rVV10_structure_of_the_polar_phase": {"cell_A": [[10.463, 0.0, 0.0], [0.0, 10.159, 0.0], [0.0, 0.0, 10.197]], "fractional_positions": {"Y": "0.0097 0.0056 0.0091; 0.9872 0.2431 0.2575; 0.2421 0.0055 0.7498; 0.2394 0.5075 0.2451", "Hf": "0.9933 0.0083 0.5133; 0.9854 0.2442 0.7563; 0.0147 0.5076 0.9998; 0.0164 0.5049 0.4995; 0.9861 0.7389 0.2450; 0.9836 0.7413 0.7394; 0.2408 0.0154 0.2519; 0.2609 0.2412 0.9991; 0.2632 0.2393 0.5076; 0.2326 0.5036 0.7492; 0.2556 0.7321 0.9805; 0.2704 0.7250 0.4949; 0.5140 0.0114 0.9918; 0.5143 0.0140 0.5163; 0.4815 0.2425 0.2510; 0.4855 0.2504 0.7585; 0.5161 0.5150 0.0001; 0.5194 0.5036 0.4978; 0.4993 0.7431 0.2544; 0.4897 0.7428 0.7428; 0.7268 0.0135 0.2455; 0.7402 0.0093 0.7564; 0.7646 0.2450 0.0026; 0.7614 0.2443 0.5036; 0.7347 0.5087 0.2449; 0.7342 0.5089 0.7504; 0.7689 0.7435 0.9943; 0.7682 0.7408 0.4914", "O": "0.1393 0.1436 0.1293; 0.1204 0.0984 0.3871; 0.1229 0.1484 0.6236; 0.1190 0.1524 0.8754; 0.0620 0.4194 0.1696; 0.1709 0.3947 0.4287; 0.0616 0.4137 0.6838; 0.1837 0.4139 0.9295; 0.1307 0.6547 0.1129; 0.1171 0.6508 0.3760; 0.1406 0.6336 0.6192; 0.1145 0.6431 0.8640; 0.0964 0.8952 0.1956; 0.0899 0.8831 0.6378; 0.1769 0.8964 0.9253; 0.3822 0.0883 0.1294; 0.3661 0.1076 0.3851; 0.3918 0.1229 0.6305; 0.3729 0.1177 0.8827; 0.3213 0.3266 0.1729; 0.4275 0.3447 0.4263; 0.3153 0.3430 0.6776; 0.4298 0.3521 0.9272; 0.3889 0.6464 0.1183; 0.3846 0.6101 0.3816; 0.3824 0.6094 0.6244; 0.3673 0.6073 0.8678; 0.3371 0.8482 0.3270; 0.3625 0.8642 0.6002; 0.4193 0.8527 0.9018; 0.6227 0.1485 0.1249; 0.6112 0.1400 0.3781; 0.6348 0.1390 0.6265; 0.6177 0.1476 0.8749; 0.5572 0.4187 0.1802; 0.6795 0.4066 0.4242; 0.5654 0.4129 0.6765; 0.6773 0.4152 0.9283; 0.6385 0.6458 0.1231; 0.6215 0.6395 0.3733; 0.6368 0.6472 0.6222; 0.6147 0.6507 0.8727; 0.5627 0.9053 0.1643; 0.6445 0.8870 0.4136; 0.5802 0.9093 0.6832; 0.6792 0.9109 0.9280; 0.8643 0.1084 0.1321; 0.8503 0.0975 0.3878; 0.8815 0.1121 0.6349; 0.8616 0.1160 0.8769; 0.8084 0.3468 0.1744; 0.9257 0.3390 0.4465; 0.8106 0.3422 0.6838; 0.9286 0.3443 0.9308; 0.8818 0.6110 0.1190; 0.8688 0.6032 0.3705; 0.8830 0.6108 0.6193; 0.8651 0.6059 0.8691; 0.8267 0.8501 0.1657; 0.9280 0.8441 0.4141; 0.8298 0.8582 0.6510; 0.9191 0.8427 0.8975"}}, "notes_on_the_results": {"doubts": ["Of two searches for the stress-free polar phase, before any neutral vacancy was added, the less distorted cell was kept, which lay 23% of the way to another phase or variant. The other, at 37%, was 10 meV per formula unit lower in r²SCAN+rVV10.", "The cell that is listed as tetragonal is so only on average. It has distorted with the cell's own period, and only 62% of the Hf and Zr that could have eight bonds keep them. An undistorted tetragonal phase would lie higher."]}, "run_times": ["one phase's search with PET-MAD, and its r²SCAN+rVV10 relaxations in our DFT code, 10 runs (94 atoms): 684 to 6,152 s each on 8 vCPUs (AMD EPYC, Intel Xeon).", "tighter r²SCAN+rVV10 relaxations of the phases in our DFT code, 4 runs (94 atoms): 125 to 224 s each on 8 vCPUs (AMD EPYC, Intel Xeon).", "r²SCAN+rVV10 single points in our DFT code, with a search for lower electronic states and Bader charges (94 atoms): 1,533 s on 8 vCPUs (Intel Xeon).", "the phases, bands and saddle relaxed again in r²SCAN, in our DFT code, with steps from PET-MAD (94 atoms): 8,075 s on 8 vCPUs (Intel Xeon).", "tighter r²SCAN relaxations of the phases in our DFT code (94 atoms): 465 s on 8 vCPUs (Intel Xeon).", "r²SCAN single points in our DFT code, with a search for lower electronic states (94 atoms): 1,670 s on 8 vCPUs (Intel Xeon).", "the phases, bands and saddle relaxed again in PBEsol, in our DFT code, with steps from PET-MAD (94 atoms): 2,051 s on 8 vCPUs (Intel Xeon).", "tighter PBEsol relaxations of the phases in our DFT code (94 atoms): 280 s on 8 vCPUs (Intel Xeon).", "PBEsol single points in our DFT code, with a search for lower electronic states (94 atoms): 308 s on 8 vCPUs (Intel Xeon).", "the phases, bands and saddle relaxed again in LDA, in our DFT code, with steps from PET-MAD (94 atoms): 2,634 s on 8 vCPUs (Intel Xeon).", "tighter LDA relaxations of the phases in our DFT code (94 atoms): 301 s on 8 vCPUs (Intel Xeon).", "LDA single points in our DFT code, with a search for lower electronic states (94 atoms): 310 s on 8 vCPUs (Intel Xeon).", "HSE06 single points in our DFT code, with a search for lower electronic states (94 atoms): 4,268 s on 16 vCPUs (AMD EPYC)."]}